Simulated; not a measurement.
{"series": "added N (1 for each (1×1) cell), on bare (100) faces of the class: group IV", "what_changes": "the material, and with it the slab's cell and thickness", "about": "These values are gathered from the members' own records, and the series may have further members that aren't given here. A pair of members is compared in the methods that have both. The methods disagree on it if two put it in opposite orders, each by more than any stated margin, and it's otherwise too close to tell if one is within that margin. Signs are counted likewise. A percentage is null where the mean size is within the margin. Agreement between methods doesn't show that they're right.", "quantities": [{"quantity": "the mean energy of 1/2 N₂(g) → N(surface), in eV", "methods_and_checks": ["r²SCAN+rVV10, on the lowest structures that a search on learned potentials and DFT's relaxations found. A mean or a change counts from the starting surface. RPBE, rev-vdW-DF2 and HSE06 are single points on the r²SCAN+rVV10 structures and lattice, and of those only rev-vdW-DF2 has dispersion. The cell keeps the untreated lattice, so a modified layer can be strained. Energies have no zero-point, thermal or spin–orbit terms, and none is a barrier. Against measurements, r²SCAN+rVV10 overbound atoms on metals by a mean 12% of their bonds (28% for halogens), where RPBE erred by 5%, and its shifts of levels were off by 38%. Both missed our marks. No binding energy was checked on a semiconductor."], "members": [{"member": "bare Ge(100), with buckled dimers (p(2×2)), at 6.3 per nm²", "note": "Back bonds broken in the cell: 17. Added atoms that lie beneath a neighbour: 8. Atoms other than H, N, O, S and halogens that lie over 1.2 Å from the starting places that they best match: 9 Ge (up to 3.7 Å; 1 lifted by over 1.5 Å, and at most 1.6). With so many moved, another matching of the atoms could give far fewer broken and new bonds. New bonds among the surface's own atoms: 5 Ge–Ge.", "r²SCAN+rVV10": 0.11, "RPBE": 0.57, "rev-vdW-DF2": 0.2, "HSE06": 0.33}, {"member": "bare Si(100), with buckled dimers (p(2×2)), at 6.8 per nm²", "note": "Back bonds broken in the cell: 17. Added atoms that lie beneath a neighbour: 8. Atoms other than H, N, O, S and halogens that lie over 1.2 Å from the starting places that they best match: 5 Si (up to 5.2 Å; 1 lifted by over 1.5 Å, and at most 2.0). New bonds among the surface's own atoms: 5 Si–Si.", "r²SCAN+rVV10": -1.42, "RPBE": -0.83, "rev-vdW-DF2": -1.3, "HSE06": -1.21}], "agreement": {"margin": 0.03, "all methods": {"on_each_member's_sign": {"agree": 2, "disagree": 0}, "on_each_pair's_order": {"agree": 1, "disagree": 0}}, "RPBE against r²SCAN+rVV10": {"on_each_member's_sign": {"agree": 2, "disagree": 0}, "on_each_pair's_order": {"agree": 1, "disagree": 0}, "mean_difference": 0.525, "mean_absolute_difference_as_percent_of_the_mean_size": 68.6, "mean_absolute_difference_in_changes_between_members_as_percent_of_their_mean_size": 8.5}, "rev-vdW-DF2 against r²SCAN+rVV10": {"on_each_member's_sign": {"agree": 2, "disagree": 0}, "on_each_pair's_order": {"agree": 1, "disagree": 0}, "mean_difference": 0.105, "mean_absolute_difference_as_percent_of_the_mean_size": 13.7, "mean_absolute_difference_in_changes_between_members_as_percent_of_their_mean_size": 2.0}, "HSE06 against r²SCAN+rVV10": {"on_each_member's_sign": {"agree": 2, "disagree": 0}, "on_each_pair's_order": {"agree": 1, "disagree": 0}, "mean_difference": 0.215, "mean_absolute_difference_as_percent_of_the_mean_size": 28.1, "mean_absolute_difference_in_changes_between_members_as_percent_of_their_mean_size": 0.7}}}, {"quantity": "the rise of the vacuum level over the slab's inside, in eV", "methods_and_checks": ["r²SCAN+rVV10, on the lowest structures that a search on learned potentials and DFT's relaxations found. A mean or a change counts from the starting surface. RPBE, rev-vdW-DF2 and HSE06 are single points on the r²SCAN+rVV10 structures and lattice, and of those only rev-vdW-DF2 has dispersion. The cell keeps the untreated lattice, so a modified layer can be strained. Energies have no zero-point, thermal or spin–orbit terms, and none is a barrier. Against measurements, r²SCAN+rVV10 overbound atoms on metals by a mean 12% of their bonds (28% for halogens), where RPBE erred by 5%, and its shifts of levels were off by 38%. Both missed our marks. No binding energy was checked on a semiconductor. A rebuilt layer's shift of levels depends on the structure that its search ended in, which all the methods share. In 76 such layers a second search moved it by a mean 22% (0.24 eV) in r²SCAN+rVV10, and by up to 2 eV, with a change of sign. It moved 78 plain overlayers' shifts by a mean 4%, and seven of those by 0.05 to 0.5 eV."], "members": [{"member": "bare Ge(100), with buckled dimers (p(2×2)), at 6.3 per nm²", "r²SCAN+rVV10": 0.07, "RPBE": 0.09, "rev-vdW-DF2": 0.11, "HSE06": 0.08}, {"member": "bare Si(100), with buckled dimers (p(2×2)), at 6.8 per nm²", "r²SCAN+rVV10": -0.1, "RPBE": -0.07, "rev-vdW-DF2": -0.06, "HSE06": -0.15}], "agreement": {"margin": 0.03, "all methods": {"on_each_member's_sign": {"agree": 2, "disagree": 0}, "on_each_pair's_order": {"agree": 1, "disagree": 0}}, "RPBE against r²SCAN+rVV10": {"on_each_member's_sign": {"agree": 2, "disagree": 0}, "on_each_pair's_order": {"agree": 1, "disagree": 0}, "mean_difference": 0.025, "mean_absolute_difference_as_percent_of_the_mean_size": 29.4, "mean_absolute_difference_in_changes_between_members_as_percent_of_their_mean_size": 5.9}, "rev-vdW-DF2 against r²SCAN+rVV10": {"on_each_member's_sign": {"agree": 2, "disagree": 0}, "on_each_pair's_order": {"agree": 1, "disagree": 0}, "mean_difference": 0.04, "mean_absolute_difference_as_percent_of_the_mean_size": 47.1, "mean_absolute_difference_in_changes_between_members_as_percent_of_their_mean_size": 0.0}, "HSE06 against r²SCAN+rVV10": {"on_each_member's_sign": {"agree": 2, "disagree": 0}, "on_each_pair's_order": {"agree": 1, "disagree": 0}, "mean_difference": -0.02, "mean_absolute_difference_as_percent_of_the_mean_size": 35.3, "mean_absolute_difference_in_changes_between_members_as_percent_of_their_mean_size": 35.3}}}]}